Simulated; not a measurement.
{"formula": "Li5La5Si4N12", "space_group": "P-4b2", "property": "point defect", "of": {"defect": "Zr on La's site", "site": ["La", "2d", 0, 0.5, 0.5]}, "method": {"name": "r²SCAN supercell at one k-point, searched from several starting structures in PBEsol, relaxed in VASP, given its energies by single points in our DFT code, corrected for its size, and set against HSE06's band edges", "program": "VASP 6.6.1 for the supercells' structures, with our DFT code for their energies, our DFT code for the band edges and the permittivity, and pydefect 0.10.1 for the correction", "known_error": "Twenty donors' levels were 0.15 eV from measured ones on average, but the seven deeper than 0.1 eV were 0.4 off and the worst 1.4; formation energies were 0.5 eV off for Schottky and Frenkel pairs, nearly all in halides, and a like calculation of neutral oxygen vacancies was 0.8 eV off. All those tests but the oxygen vacancies' had VASP's energies for the supercells, and not our DFT code's. The cells weren't relaxed again in our DFT code, which would usually change the energies only slightly. A capture's relaxation and emission peak are more sensitive to that."}, "notes": ["Charges from +1 to −1 were calculated, in a supercell of 104 atoms whose images lie 11.2 Å apart. There, at one mean-value k-point, away from Γ, VASP relaxed twelve defect structures with PBEsol, and then, with r²SCAN, the best at each charge that the defect held. A relaxation stops, often at its first step in the second functional, once it is predicted to gain under 4 meV more in the first or 8 meV in the second, and that gain is counted. One that runs out of steps may have up to 50 meV left. The size correction (after Kumagai and Oba) uses a static permittivity of 17.3 to 18.5 by axis. Of two sites it is on the one that is lowest at a charge of +1, by 0.17 eV in PBEsol. Its other charges were started only there, and on another site its levels may differ.", "The remaining notes are on the crystal's structure and ground state.", "The gap in r²SCAN is typically 20 to 30% too narrow, by our tests."], "caution": "Some of these results are doubtful; see the notes after them.", "values": {"host_band_gap_eV": 3.54, "stable_charges": [1, 0], "further_charges_may_be_stable": true, "transition_levels": [{"charges": "+1/0", "above_valence_band_eV": 3.21, "below_conduction_band_eV": 0.33, "kind": "electron localised at the defect"}], "formation_energy_with_fermi_level_at_valence_band_top_eV": {"+1": -1.01, "0": 2.19, "-1": 5.75}, "formation_energy_with_fermi_level_in_mid_gap_eV": 0.75, "growth_for_these_energies": {"favours_the_defect": "most", "chemical_potentials_from_elements_at_0_K_eV": {"Zr": -1.75, "La": -1.24}, "in_equilibrium_with": ["solid Li₂SiN₂ from our own calculations", "solid LiLaSi₂ (structure by analogy)", "solid LiSi₂N₃ from the Materials Project", "solid LiZr₄N₅ from Alexandria"]}, "unpaired_electrons": {"+1": 0, "0": 1}, "capture_of_a_carrier": {"charge_before": 0, "captures": "hole", "zero_phonon_line_eV": 3.21, "relaxation_energy_eV": 1.25, "mean_phonon_energy_meV": 41, "huang_rhys_factor": 30.4, "classical_barrier_to_nonradiative_capture_eV": 0.76, "emission_peak_if_radiative_eV": 1.96, "emission_width_at_300_K_eV": 0.66}}, "structure": {"cell": {"a": 11.043, "c": 5.586}, "sites": [["Li", "2c", 0, 0.5, 0], ["Li", "8i", 0.1153, 0.293, 0.1443], ["La", "2d", 0, 0.5, 0.5], ["La", "8i", 0.1178, 0.8773, 0.2672], ["Si", "8i", 0.1105, 0.7323, 0.7628], ["N", "4g", 0.2128, 0.7128, 0], ["N", "4h", 0.1722, 0.6722, 0.5], ["N", "8i", 0.0301, 0.3325, 0.8051], ["N", "8i", 0.1062, 0.8909, 0.734]], "relaxed_in": "r²SCAN", "starting_structure": "a calculated one from the Materials Project"}, "ground_state": {"method": "r²SCAN", "program": "our DFT code", "energy_above_hull_meV_per_atom": 0, "magnetic_order": "none"}, "notes_on_the_results": {"notes": ["Aligned by the mean electrostatic potential, HSE06's valence-band top lies 0.54 eV below r²SCAN's, and its conduction-band bottom 0.11 eV above r²SCAN's, whose gap is 2.89 eV with the supercell's settings. Unless it is said below, a deep level stays put while those edges move, so its depth changes by that edge's shift.", "The formation energies and levels are from single points in our DFT code with r²SCAN, at the same k-point, on the structures that VASP relaxed: the perfect cell's and the defect's at charges of +1, 0 and −1, and also as the trapped electron distorts it. The elements' energies are our DFT code's too, as the chemical potentials are. The structures, the spins, the orbitals that decide which states count and the relaxation that follows a capture are VASP's. So are r²SCAN's own gap and band edges above, and the energy by which the perfect crystal traps a carrier, which therefore compares only roughly with the energies here.", "At the level (+1/0) the electron is localised on a single Zr (one with 6 N neighbours). Its energy is taken from the orbital that it fills, in the distorted cell with that orbital empty, since r²SCAN would spread it out, and moves with the conduction-band bottom from r²SCAN to HSE06. It isn't known whether the defect can turn negative, since no starting structure put a second electron into the first one's distortion.", "At a charge of +1, it has 6 N at 2.25 to 2.60 Å and 2 Li at 2.74 Å, where La had 6 N at 2.54 to 2.69 Å and 2 Li at 2.79 Å. At a charge of 0 the defect has the localised electron. 66% of its orbital is on one Zr. The Zr's 6 bonds to N, of 2.25 to 2.60 Å, change by between −0.16 and +0.92 Å. The Zr moves 0.43 Å relative to those neighbours.", "At a charge of −1 it or the atoms near it can rearrange, but the best such structure that was found misses being stable by 0.02 eV where it comes nearest: it has 4 N at 2.15 to 2.31 Å and 2 Li at 2.66 to 2.94 Å, where La had 6 N at 2.54 to 2.69 Å and 2 Li at 2.79 Å (of which 2 N are now 3.25 to 3.56 Å away), and lies 0.7 Å off the site.", "At a charge of 0 the defect can capture a hole from the valence-band top, which frees 3.21 eV. The atoms then move, by 5.0 amu^½ Å in mass-weighted distance, and give 1.25 eV to phonons, so the emission peaks at 1.96 eV. Of that relaxation, 0.24 eV is the correction for the cell's size, mostly for the ions' polarisation beyond it. The motion and its forces are only those within the cell. By the forces that set off that motion, the phonons' mean energy is 41 meV, and so the Huang–Rhys factor is 30. That makes the band 0.54 eV wide at half its height in the cold, and 0.66 eV at 300 K. The two states' parabolas cross 0.76 eV up, which is the classical barrier to capture without light. Any error in HSE06's gap passes into these energies. Stiff modes rule the phonons' mean energy, so the Huang–Rhys factor is a lower bound. This isn't the light of a transition within Zr's own d or f shells, which wasn't calculated. The hole is taken from its band's edge, though by this method it first traps itself in this crystal, by perhaps 0.30 eV, which would lower the zero-phonon line by as much. In our tests in GaN, this method's emission peaks were 0.15 to 0.9 eV too low.", "Where Zr has a partly filled d or f shell, its levels are less sure, since r²SCAN misplaces such a shell. Much of the conduction-band bottom lies on La, whose 4f levels r²SCAN misplaces, so the defect's levels are less sure than usual.", "N₂ is taken as no richer than at 1000 K and 1 bar, and all else is at 0 K. With the Fermi level less than 1.01 eV above the valence-band top its energy is below zero, so it would form until it had pushed the Fermi level back.", "Only the nearest neighbours are listed, so longer bonds may be left out. HSE06 often makes so wide a gap too narrow, by a few tenths of an eV or, in the widest, by over 2 eV, so levels may lie further from one edge or both than is given, and one just inside the true gap may be missed. The edges' error also passes into the formation energies of charged states, and of those with a shallow or localised carrier."]}, "run_times": {"this_property": ["Our DFT code, r²SCAN single point (52 atoms, 12 k-points): 20 s on 4 vCPUs (Intel Xeon).", "Our DFT code, HSE06 single point with band energies (52 atoms, 12 k-points, bands at 2 k-points): 3.7 min on 32 vCPUs (Intel Xeon).", "Our DFT code, r²SCAN single point with band energies (52 atoms, 32 k-points, bands at 4 k-points): 20 s on 16 vCPUs (Intel Xeon).", "Our DFT code, r²SCAN DFPT Γ-point phonons, permittivity and Born charges with their ground state (52 atoms, 24 k-points, further k-points of its own for the field's response): 1.8 min on 16 vCPUs (AMD EPYC).", "pydefect, finite-size charge corrections, 17 runs: 2 to 6 s each on 4 vCPUs (AMD EPYC), summing to 53 s.", "Our DFT code, r²SCAN single point, 5 runs (104 atoms, 1 k-point): from 58 s (charged cell) to 3.1 min (spin-polarised) on 4 vCPUs (Intel Xeon), summing to 7.9 min.", "Our DFT code, r²SCAN single point with band energies (52 atoms, 32 k-points, bands at 12 k-points): 73 s on 4 vCPUs (Intel Xeon).", "Its runs, timed or not, include those on the perfect crystal, and any on an element, but not those behind its hull of competing phases."]}}